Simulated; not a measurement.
{"formula": "C12H13ClN2O3", "space_group": "P2_1", "property": "refractive index and optical absorption", "method": {"name": "r²SCAN+rVV10 by independent particles, moved to HSE06's gap, without excitons, local fields, phonons or spin–orbit coupling", "program": "dft", "known_error": "In our tests on three crystals of molecules or rare-gas atoms the refractive index was 6 to 9% too high, partly because their relaxed cells are denser than the measured ones."}, "notes": ["Local fields, which are strong in a molecule or a molecular ion, would lower the index most along its bonds, and can halve the birefringence, though they hardly changed a carbonate's.", "The onsets rest on HSE06's gap, which is too narrow in such crystals, and leave out excitons, which lower a real edge and so take back much of that error, or reverse it. In our two tests, that gap lay 0.3 and 0.4 eV above the measured edge of absorption.", "Coordinates of k are in the reciprocal axes of the conventional cell.", "The remaining notes are on the crystal's structure and ground state.", "In a crystal of molecules, the gap in r²SCAN+rVV10 was typically 35 to 45% narrower than by G₀W₀ in our tests."], "values": {"refractive_index_at_long_wavelengths": 1.74, "electronic_permittivity": 3.01, "refractive_index_at_589_nm": 1.77, "refractive_index_at_589_nm_by_polarisation": {"at 28° from c": 1.53, "along b": 1.85, "at 29° from a": 1.92}, "birefringence_at_long_wavelengths": 0.352, "birefringence_at_589_nm": 0.396, "abbe_number": 25, "onset_of_direct_absorption_at_1_per_μm_eV": 4.29, "onset_above_band_gap_eV": 0.02, "onset_of_direct_absorption_at_10_per_μm_eV": 4.53, "direct_absorption_at_589_nm_per_μm": 0, "efficiency_of_an_ideal_solar_cell_0.5_μm_thick_by_direct_absorption_percent": 0.0}, "structure": {"cell": {"a": 7.399, "b": 10.75, "c": 7.53, "beta": 90.91}, "sites": [["C", "2a", 0.0273, 0, 0.3324], ["C", "2a", 0.0316, 0.8734, 0.3715], ["C", "2a", 0.1099, 0.2975, 0.6848], ["C", "2a", 0.1195, 0.5498, 0.76], ["C", "2a", 0.123, 0.9259, 0.885], ["C", "2a", 0.16, 0.4305, 0.2568], ["C", "2a", 0.2574, 0.3482, 0.7763], ["C", "2a", 0.2656, 0.4752, 0.8132], ["C", "2a", 0.2708, 0.0154, 0.938], ["C", "2a", 0.3123, 0.483, 0.3462], ["C", "2a", 0.4223, 0.9473, 0.0375], ["C", "2a", 0.4264, 0.535, 0.9043], ["H", "2a", 0.0673, 0.8773, 0.9994], ["H", "2a", 0.1055, 0.1986, 0.657], ["H", "2a", 0.1386, 0.0597, 0.3736], ["H", "2a", 0.1211, 0.6485, 0.7905], ["H", "2a", 0.1445, 0.8346, 0.4455], ["H", "2a", 0.1703, 0.8577, 0.7882], ["H", "2a", 0.2148, 0.0889, 0.0215], ["H", "2a", 0.3233, 0.06, 0.8187], ["H", "2a", 0.3674, 0.2877, 0.8178], ["H", "2a", 0.3668, 0.9013, 0.1546], ["H", "2a", 0.3793, 0.5886, 1.0187], ["H", "2a", 0.4759, 0.8729, 0.9535], ["H", "2a", 0.4825, 0.6045, 0.8139], ["O", "2a", 0.0223, 0.497, 0.1994], ["O", "2a", 0.3388, 0.2784, 0.3211], ["O", "2a", 0.4296, 0.8829, 0.5388], ["N", "2a", 0.1758, 0.3097, 0.2407], ["N", "2a", 0.423, 0.3903, 0.3866], ["Cl", "2a", 0.3624, 0.6308, 0.3976]], "relaxed_in": "r²SCAN+rVV10", "starting_structure": "a measured one from the Crystallography Open Database"}, "ground_state": {"method": "r²SCAN+rVV10", "program": "dft", "energy_above_hull_meV_per_atom": 403, "magnetic_order": "none"}, "notes_on_the_results": {"notes": ["Every transition is moved up by 0.77 eV, which makes the least direct gap 4.26 eV, as in HSE06. That is also its band gap.", "The transition across r²SCAN+rVV10's least direct gap, at the zone-boundary point k = (0.5, 0, −0.5), is weak: its Kane energy 2|p|²/m is 0.12 eV, as a mean over polarisations. That is summed over the 2 transitions within about 0.03 eV of the lowest. The first transition at that point whose mean Kane energy is 1 eV or more lies 1.60 eV higher.", "Some polarisation reaches 1 per μm at 4.27 eV, and at 4.35 eV all of them do, a spread of 0.08 eV. The first polarisation lies at 42° from a and the last at 42° from c, 88° apart.", "Up to 11 eV, the mean ε₂, smoothed by 0.1 eV, has 6 peaks, of which the lowest in energy and the most prominent are 2.0 at 4.7 eV, 2.4 at 5.2 eV, 5.0 at 6.0 eV and 2.1 at 7.3 eV."]}, "run_times": {"this_property": ["HSE06 single point with band energies (62 atoms, 8 k-points, bands at 4 k-points): 56 s on 16 vCPUs (Intel Xeon).", "r²SCAN+rVV10 single point with independent-particle optics (62 atoms, 36 k-points, 18-point k-mesh for the optics, 243 bands, k·p interpolation between the k-points): 60 s on 16 vCPUs (Intel Xeon).", "r²SCAN+rVV10 single point with independent-particle optics (62 atoms, 36 k-points, 1 k-point for the optics, 86 empty bands): 48 s on 16 vCPUs (Intel Xeon).", "Together these used 44 vCPU-minutes."]}}